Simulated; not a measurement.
{"formula": "MgHgTe2", "space_group": "R3m", "property": "surface energy and band edges", "of": {"face": "(1 0 -1 4)", "terminations": ["half a plane of MgHg, with 2 Te at 1.64 Å beneath it as cut", "half a plane of MgHg, with 2 Te at 1.60 Å beneath it as cut"]}, "method": {"name": "r²SCAN+rVV10 on a slab, with HSE06 for the band edges that are marked so", "program": "dft", "known_error": "In our tests on ten faces, ionisation energies were on average 0.4 eV off in HSE06 and 0.8 in r²SCAN, and up to 1.1 and 1.7 too low (MgO), and seven faces' affinities 0.3 and 0.4 eV off on average, and up to 0.9 and 1.2; the surface energy is untested."}, "notes": ["The cut leaves half of one plane on each side, and a face that ends in a whole plane can have very different values.", "The cut breaks 4.8 Hg–Te (2.82 to 2.84 Å) and 4.8 Mg–Te (2.78 to 2.80 Å) bonds per nm², for the two new faces together.", "The slab's two sides differ, so its energy and stress are their means, and any pair of numbers is in the order of the terminations.", "The slab is bare and stoichiometric. A learned potential (PET-OMat) chose its cut and starting positions, from which r²SCAN+rVV10 relaxed it, with its middle held. A reconstruction may have been missed.", "The remaining notes are on the crystal's structure and ground state.", "The ground state's two gaps alone don't show whether spin–orbit coupling has inverted the bands.", "Without spin–orbit coupling, a narrow gap in r²SCAN+rVV10 of a compound of Sb, Te, Hg or Tl can be too wide as well as too narrow.", "With spin–orbit coupling a gap in r²SCAN+rVV10 is usually too narrow, unless the bands are inverted, so it needn't be nearer the real one than the gap without."], "caution": "Some of these results are doubtful; see the notes after them.", "values": {"mean_surface_energy_J_per_m2": 0.39, "ionisation_energy_eV": [5.73, 5.81], "electron_affinity_eV": [5.11, 5.18], "ionisation_energy_hse06_eV": [5.96, 6.02], "electron_affinity_hse06_eV": [4.93, 5.0], "mean_tensile_surface_stress_averaged_over_directions_N_per_m": 0.0, "outer_atoms_move_out_from_slab_middle_A": [{"Mg": -2.69, "Hg": -1.34}, {"Mg": -2.68, "Hg": -1.36}]}, "structure": {"cell": {"a": 4.598, "c": 22.305}, "sites": [["Mg", "3a", 0, 0, 0], ["Hg", "3a", 0, 0, 0.4982], ["Te", "3a", 0, 0, 0.371], ["Te", "3a", 0, 0, 0.8747]], "relaxed_in": "r²SCAN+rVV10", "starting_structure": "a calculated one from the Alexandria database", "slab": {"atoms": 56, "thickness_A": 22.7, "surface_cell": {"a": 9.14, "b": 9.2, "gamma": 90.0}}}, "ground_state": {"method": "r²SCAN+rVV10", "program": "dft", "energy_above_hull_meV_per_atom": 11, "magnetic_order": "none"}, "notes_on_the_results": {"notes": ["Relaxing forms new Mg–Te bonds of 2.97 Å in place of severed ones.", "It moves Mg atoms by up to 2.7 Å, so the values are of a face that has rearranged, and may no longer end as it was cut.", "The values leave out spin–orbit coupling, which takes the crystal's gap from 0.63 to 0.39 eV, and can move both band edges. If it inverts the bands, the real face may have states that cross the gap."]}, "run_times": {"this_property": ["The learned potential PET-OMat, first guess at the structure, which DFT may not use (4 atoms): 9 s on 4 vCPUs (Intel Xeon).", "The learned potential PET-OMat, screening and relaxations of candidate slabs, 4 runs (at most 128 atoms): from 18 s (1 face) to 3.4 min (12 faces) on 16 vCPUs, summing to 4.8 min.", "r²SCAN+rVV10 single point, 16 runs: from 21 s (28 atoms, 8 k-points, cell with vacuum) to 4.0 min (56 atoms, 36 k-points, cell with vacuum) on 16 vCPUs, summing to 22 min.", "r²SCAN+rVV10 single point, 8 runs: from 18 s (4 atoms, 240 k-points) to 5.0 min (40 atoms, 16 k-points, cell with vacuum) on 4 vCPUs, summing to 14 min.", "r²SCAN+rVV10 relaxation in a fixed cell, 2 runs (28 atoms, cell with vacuum): 98 s (10 k-points, 4 steps) and 4.6 min (9 k-points, 5 steps) on 4 vCPUs.", "r²SCAN+rVV10 relaxation in a fixed cell, 6 runs (cell with vacuum): from 41 s (28 atoms, 10 k-points, 4 steps) to 4.0 min (56 atoms, 9 k-points, 7 steps) on 16 vCPUs (AMD EPYC), summing to 9.5 min.", "r²SCAN+rVV10 single point with band energies, 4 runs (cell with vacuum): from 1.8 min (40 atoms, 21 k-points, bands at 18 k-points) to 3.5 min (56 atoms, 16 k-points, bands at 14 k-points) on 16 vCPUs (AMD EPYC), summing to 9.5 min.", "r²SCAN+rVV10 single point with band energies, 2 runs (4 atoms, bands at 1 k-point): 6 s (108 k-points) and 10 s (196 k-points) on 4 vCPUs (AMD EPYC).", "HSE06 single point (4 atoms, 108 k-points): 14 s on 16 vCPUs (Intel Xeon).", "HSE06 single point, 3 runs (28 atoms, cell with vacuum): from 20 min (9 k-points) to 25 min (8 k-points) on 16 vCPUs (AMD EPYC), summing to 69 min.", "HSE06 single point (40 atoms, 4 k-points, cell with vacuum): 24 min on 32 vCPUs (AMD EPYC).", "Together these used 45 vCPU-hours.", "These runs were for 5 cuts of its faces together."]}}